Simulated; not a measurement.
{"formula": "BaTi2O5", "space_group": "C2/m", "property": "electric field gradients and quadrupole couplings", "method": {"name": "r²SCAN", "program": "dft", "known_error": "In our tests on 74 crystals, 83 quadrupole couplings of various elements lay typically 10% from the measured ones, and within 25% four times in five, though small ones can be far off."}, "notes": ["The gradients are for atoms at rest. Vzz is the tensor's principal value of largest size. A coupling is the size of eQVzz/h, for the isotope's tabulated quadrupole moment Q (Stone, IAEA, INDC(NDS)-0833, 2021). A site's number counts its element's sites in the structure's order.", "The remaining notes are on the crystal's structure and ground state.", "A measured crystal that otherwise matches it is reported with a distortion to a lower symmetry, which the calculated one lacks.", "A real form can lie above another if it is made at high pressure or temperature. DFT can also misrank two forms, as r²SCAN puts rutile above anatase, and hcp Co above bcc.", "The gap in r²SCAN is typically 20 to 30% too narrow, by our tests."], "caution": "Some of these results are doubtful; see the notes after them.", "structure": {"cell": {"a": 16.939, "b": 3.885, "c": 9.524, "beta": 103.04}, "sites": [["Ba", "2a", 0, 0, 0], ["Ba", "4i", 0.1312, 0, 0.4843], ["Ti", "4i", 0.2945, 0, 0.1268], ["Ti", "4i", 0.333, 0, 0.8031], ["Ti", "4i", 0.4617, 0, 0.2907], ["O", "2d", 0, 0.5, 0.5], ["O", "4i", 0.0344, 0, 0.7085], ["O", "4i", 0.1756, 0, 0.1619], ["O", "4i", 0.2353, 0, 0.8995], ["O", "4i", 0.2887, 0, 0.622], ["O", "4i", 0.3479, 0, 0.3133], ["O", "4i", 0.3923, 0, 0.0747], ["O", "4i", 0.4417, 0, 0.7882]], "relaxed_in": "r²SCAN", "starting_structure": "a calculated one from the Materials Project"}, "values": {"sites": {"Ba1": {"Vzz_1e21_V_per_m2": -3.88, "asymmetry": 0.32, "isotope": "137Ba", "quadrupole_coupling_size_MHz": 22.1, "highest_NQR_line_MHz": 11.3}, "Ba2": {"Vzz_1e21_V_per_m2": -6.06, "asymmetry": 0.29, "isotope": "137Ba", "quadrupole_coupling_size_MHz": 34.6, "highest_NQR_line_MHz": 17.5}, "Ti1": {"Vzz_1e21_V_per_m2": 3.44, "asymmetry": 0.92, "Vzz_axis": "along b", "isotope": "49Ti", "quadrupole_coupling_size_MHz": 20.5, "highest_NQR_line_MHz": 4.0}, "Ti2": {"Vzz_1e21_V_per_m2": 1.83, "asymmetry": 0.28, "Vzz_axis": "towards a neighbouring O", "isotope": "49Ti", "quadrupole_coupling_size_MHz": 11.0, "highest_NQR_line_MHz": 2.33}, "Ti3": {"Vzz_1e21_V_per_m2": 4.74, "asymmetry": 0.66, "Vzz_axis": "at 77° to its shortest bond (to O)", "isotope": "49Ti", "quadrupole_coupling_size_MHz": 28.3, "highest_NQR_line_MHz": 5.78}, "O1": {"Vzz_1e21_V_per_m2": -4.3, "asymmetry": 0.34, "isotope": "17O", "quadrupole_coupling_size_MHz": 2.66, "highest_NQR_line_MHz": 0.781}, "O2": {"Vzz_1e21_V_per_m2": 1.46, "asymmetry": 0.14, "isotope": "17O", "quadrupole_coupling_size_MHz": 0.902, "highest_NQR_line_MHz": 0.27}, "O3": {"Vzz_1e21_V_per_m2": -3.19, "asymmetry": 0.52, "isotope": "17O", "quadrupole_coupling_size_MHz": 1.98, "highest_NQR_line_MHz": 0.566}, "O4": {"Vzz_1e21_V_per_m2": 2.63, "asymmetry": 0.57, "isotope": "17O", "quadrupole_coupling_size_MHz": 1.63, "highest_NQR_line_MHz": 0.463}, "O5": {"Vzz_1e21_V_per_m2": 0.7, "asymmetry": 0.42, "isotope": "17O", "quadrupole_coupling_size_MHz": 0.434, "highest_NQR_line_MHz": 0.126}, "O6": {"Vzz_1e21_V_per_m2": 0.9, "asymmetry": 0.77, "isotope": "17O", "quadrupole_coupling_size_MHz": 0.559, "highest_NQR_line_MHz": 0.154}, "O7": {"Vzz_1e21_V_per_m2": 2.38, "asymmetry": 0.19, "isotope": "17O", "quadrupole_coupling_size_MHz": 1.47, "highest_NQR_line_MHz": 0.439}, "O8": {"Vzz_1e21_V_per_m2": 1.9, "asymmetry": 0.54, "isotope": "17O", "quadrupole_coupling_size_MHz": 1.18, "highest_NQR_line_MHz": 0.336}}}, "ground_state": {"method": "r²SCAN", "program": "dft", "energy_above_hull_meV_per_atom": 8, "magnetic_order": "none"}, "notes_on_the_results": {"notes": ["Where the asymmetry is near 1, Vzz's sign and axis say little.", "The remaining notes are on the crystal's structure and ground state.", "Another structure of this formula, one from the Materials Project in space group Pnma, lies 6 meV per atom below the crystal."]}, "run_times": {"this_property": ["r²SCAN single point with electric field gradients (24 atoms, 144 k-points): 12 s on 16 vCPUs (AMD EPYC)."]}}